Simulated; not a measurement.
{"formula": "CdGaSbS", "space_group": "R3m", "property": "point defect", "of": {"defect": "Ga on Cd's site"}, "method": {"name": "HSE06 supercell at one k-point, with the atoms held where r²SCAN+rVV10 left them after a search in PBEsol, and corrected for its size", "program": "VASP 6.6.1, with our DFT code for the band gap and the permittivities, and pydefect 0.10.1 for the correction", "known_error": "This sort of defect wasn't checked systematically, but donors' levels deeper than 0.1 eV were 0.3 eV from measured ones on average, and anion vacancies' 0.5 eV."}, "notes": ["Charges from +1 to −1 were calculated, in a supercell of 48 atoms whose images lie 11.2 Å apart. There, at one mean-value k-point, away from Γ, VASP relaxed eleven defect structures with PBEsol, and then, with r²SCAN+rVV10, the best at each charge that the defect held. A relaxation stops, often at its first step in the second functional, once it is predicted to gain under 4 meV more in the first or 8 meV in the second, and that gain is counted. One that runs out of steps may have up to 50 meV left. The size correction (after Kumagai and Oba) uses a static permittivity of 11.7 to 12.4 by axis.", "Only the nearest neighbours are listed, so longer bonds may be left out.", "A shallow level's depth isn't the hybrid's own, since the model takes its mass and permittivity from the study in r²SCAN.", "The remaining notes are on the crystal's structure and ground state.", "Without spin–orbit coupling, a narrow gap in r²SCAN+rVV10 of a compound of Sb, Te, Hg or Tl can be too wide as well as too narrow.", "With spin–orbit coupling a gap in r²SCAN+rVV10 is usually too narrow, so it needn't be nearer the real one than the gap without."], "structure": {"cell": {"a": 4.239, "c": 20.65}, "sites": [["Cd", "3a", 0, 0, 0], ["Ga", "3a", 0, 0, 0.489], ["Sb", "3a", 0, 0, 0.8655], ["S", "3a", 0, 0, 0.3762]], "relaxed_in": "r²SCAN+rVV10", "starting_structure": "a calculated one, made by putting other elements into a structure from the Materials Project or the Crystallography Open Database and relaxing it with the learned potential PET-OMat"}, "values": {"host_band_gap_eV": 0.91, "stable_charges": [1, 0], "transition_levels": [{"charges": "+1/0", "above_valence_band_eV": 0.9, "below_conduction_band_eV": 0.01, "kind": "shallow donor"}]}, "ground_state": {"method": "r²SCAN+rVV10", "program": "our DFT code", "energy_above_hull_meV_per_atom": 14, "magnetic_order": "none"}, "repeats": [{"of": "the study of a defect in HSE06", "report": ["Our DFT code repeated one HSE06 run for each charge that counts, on the structure that was picked from VASP's runs, with its own PAW files. Counting from the valence-band top, it has (+1/0) shallow, about 0.013 eV from the conduction-band bottom by a hydrogen-like model (shallow, about 0.013 eV from the conduction-band bottom by a hydrogen-like model). VASP's values are in brackets. Any hydrogen-like estimate comes from our DFT code's own mass. The gap, the step from the supercell's k-point to the true valence-band top and the permittivity weren't repeated. Our DFT code's orbitals weren't examined, so VASP's runs decide which states count. A shallow level is a hydrogen-like estimate, and the search for a deeper state wasn't repeated.", "VASP finds no acceptor level, and the states that our DFT code repeated give none."], "run_times": {"this_calculation": ["Our DFT code, HSE06 single point, 4 runs (48 atoms, 1 k-point): from 37 s to 4.3 min (spin-polarised) on 16 vCPUs, summing to 7.4 min.", "pydefect, finite-size charge corrections, 2 runs: 2 s each on 4 vCPUs (AMD EPYC).", "Our DFT code, r²SCAN+rVV10 single point with band energies (4 atoms, 196 k-points, bands at 26 k-points): 11 s on 4 vCPUs (Intel Xeon).", "Together these used 2.0 vCPU-hours."]}}], "notes_on_the_results": {"notes": ["VASP then ran HSE06 on three of the defect's structures and on the perfect cell, with the atoms held. Those are the states that were stable in r²SCAN or might become so, and the hybrid hasn't tested any other charge. The valence-band top is the perfect cell's highest level, moved by r²SCAN's step from its k-point to the true top, and the gap of 0.9 eV is HSE06's by our DFT code. These values leave out spin–orbit coupling, which narrows the ground state's gap by 0.20 eV.", "As the Fermi level rises through the gap, the defect's charge goes from +1 to 0. (+1/0) is shallow: no deeper state of its electron was found, and a hydrogen-like model with a calculated band mass of 0.14 free-electron masses binds it by roughly 0.013 eV. No negative state was found to be stable in the gap (though the crossing (+1/−1) lies only 0.09 eV inside the conduction band).", "Counting from the valence-band top, the study from r²SCAN+rVV10's energies, in the same gap, has (+1/−1) at 0.87 eV.", "At a charge of +1, it has 3 S at 2.39 Å and 1 Sb at 2.67 Å, where Cd had 3 S at 2.60 Å and 1 Sb at 2.78 Å."]}, "run_times": {"this_property": ["Our DFT code, r²SCAN single point, 2 runs (4 atoms): 6 s (108 k-points) and 8 s (392 k-points) on 4 vCPUs (AMD EPYC).", "Our DFT code, r²SCAN single point with band energies, 4 runs (4 atoms): from 5 s (196 k-points, bands at 4 k-points) to 13 s (242 k-points, bands at 150 k-points) on 4 vCPUs (AMD EPYC), summing to 32 s.", "Our DFT code, HSE06 single point with band energies (4 atoms, 196 k-points, bands at 1 k-point): 36 s on 16 vCPUs (AMD EPYC).", "Our DFT code, r²SCAN DFPT Γ-point phonons, permittivity and Born charges with their ground state (4 atoms, 392 k-points, further k-points of its own for the field's response): 1.7 min on 4 vCPUs (AMD EPYC).", "pydefect, finite-size charge corrections, 15 runs: 1 to 2 s each on 4 vCPUs, summing to 25 s.", "Its runs, timed or not, include those on the perfect crystal, and the semilocal search for the defect's structures."]}}